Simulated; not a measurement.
{"formula": "Ba2AsP", "space_group": "Cm", "property": "lattice thermal conductivity", "of": {"temperature_K": 300}, "method": {"name": "the phonons' Boltzmann equation with three-phonon, four-phonon and isotope scattering, and wave-like tunnelling between branches, on forces from r²SCAN+rVV10", "program": "The DFT code, phono3py 4.13 and FourPhonon 1.3, with our own scripts for the force constants", "known_error": "In our test of r²SCAN near 300 K on 44 crystals that are bonded in three dimensions, it lay typically 13% above single crystals' measured values and 50% above polycrystals', and one in ten was off by a factor of 2."}, "notes": ["As and P are ordered here on sites with like surroundings, over which a real sample may mix them at random. The conductivity is the ordered model's. Scattering by disorder is left out, so the disordered alloy's may be several times lower, above all where it mixes unlike masses.", "The conductivity is a mean over directions, for the perfect lattice as it is at 0 K, whether or not that survives to this temperature.", "The force constants were fitted to the forces in 250 randomly displaced supercells, without the long-range forces of Born charges, for which the crystal's gap in r²SCAN+rVV10 is too narrow.", "The strongest bonds set the cubic forces' share, which says little of a loosely held atom.", "The carriers' medians are weighted by the heat that each mode carries, and that of the free path needn't be the product of the other two. These medians follow whichever modes still carry the heat, so more scattering can raise them.", "Branches are counted from the lowest at each wavevector.", "The phonons' mesh has 3,570 wavevectors, and a listed mode's share of the heat is that of all its equivalent wavevectors together. The modes nearest Γ also stand for the longer waves that the mesh misses, so their shares, and those of the lowest frequencies, depend on the mesh.", "Tunnelling between branches is in the conductivity, and is left out of the shares of the heat and of the medians.", "The grains' walls are taken to scatter every phonon. The values by axis within one grain include tunnelling.", "An element's sites are numbered in the order in which the structure lists them.", "Wavevectors q are in the reciprocal axes of the conventional cell."], "caution": "The crystal's structure or ground state is in some doubt; see the notes after the results.", "structure": {"cell": {"a": 11.347, "b": 4.523, "c": 5.01, "beta": 98.75}, "sites": [["Ba", "2a", 0, 0, 0], ["Ba", "2a", 0.2546, 0, 0.4571], ["As", "2a", 0.543, 0, 0.5574], ["P", "2a", 0.7149, 0, 0.8945]], "relaxed_in": "r²SCAN+rVV10", "starting_structure": "a calculated one from the Alexandria database"}, "values": {"conductivity_W_per_m_K": 2.8, "conductivity_by_axis_W_per_m_K": {"a": 3.2, "b": 3.1, "c": 2.1}, "principal_conductivities_W_per_m_K": [2.1, 3.1, 3.4], "isotopically_pure_conductivity_W_per_m_K": 2.8, "conductivity_in_100_nm_grains_W_per_m_K": 2.1, "conductivity_by_axis_within_one_100_nm_grain_W_per_m_K": {"a": 2.3, "b": 2.4, "c": 1.4}, "frequency_below_which_heat_is_carried_in_100_nm_grains_cm-1": {"50%": 50, "90%": 106}, "percent_of_heat_by_the_lowest_three_branches_in_100_nm_grains": 73, "lattice_thermal_diffusivity_mm2_per_s": 2.3, "isochoric_heat_capacity_MJ_per_m3_K": 1.25, "heat_carriers": {"median_free_path_nm": 24, "median_speed_km_per_s": 2.0, "median_lifetime_ps": 11, "percent_of_heat_capacity_that_carries_half_the_heat": 2.3}, "frequency_below_which_heat_is_carried_cm-1": {"50%": 43, "90%": 100}, "percent_of_heat_by_frequency_cm-1": {"0 to 20": 16, "20 to 40": 30, "40 to 60": 26, "60 to 80": 12, "80 to 100": 7, "100 to 120": 5, "over 120": 5}, "percent_of_heat_by_branch": {"1": 21, "2": 34, "3": 25, "4": 5, "5": 5, "6": 5, "7 to 12": 5}, "modes_that_carry_the_most_heat": [{"branch": 2, "at": "q = (1/7, 0, 0)", "equivalent_wavevectors": 2, "frequency_cm-1": 8, "speed_km_per_s": 2.3, "lifetime_ps": 290, "percent_of_heat": 1.8}, {"branch": 3, "at": "q = (1/7, 0, −1/15)", "equivalent_wavevectors": 2, "frequency_cm-1": 21, "speed_km_per_s": 3.5, "lifetime_ps": 96, "percent_of_heat": 1.4}, {"branch": 2, "at": "q = (0, 0, 1/15)", "equivalent_wavevectors": 2, "frequency_cm-1": 10, "speed_km_per_s": 2.5, "lifetime_ps": 170, "percent_of_heat": 1.4}, {"branch": 3, "at": "q = (0, 1/17, 0)", "equivalent_wavevectors": 2, "frequency_cm-1": 16, "speed_km_per_s": 3.6, "lifetime_ps": 81, "percent_of_heat": 1.3}, {"branch": 1, "at": "q = (0, 1/17, 1/15)", "equivalent_wavevectors": 4, "frequency_cm-1": 11, "speed_km_per_s": 1.8, "lifetime_ps": 170, "percent_of_heat": 1.2}, {"branch": 2, "at": "q = (0, 1/17, 1/15)", "equivalent_wavevectors": 4, "frequency_cm-1": 13, "speed_km_per_s": 2.9, "lifetime_ps": 64, "percent_of_heat": 1.2}, {"branch": 3, "at": "q = (0, 0, 1/15)", "equivalent_wavevectors": 2, "frequency_cm-1": 15, "speed_km_per_s": 3.3, "lifetime_ps": 81, "percent_of_heat": 1.1}, {"branch": 3, "at": "q = (1/7, 1/17, 0)", "equivalent_wavevectors": 4, "frequency_cm-1": 21, "speed_km_per_s": 3.7, "lifetime_ps": 40, "percent_of_heat": 1.1}], "heat_capacity_weighted_anharmonic_linewidth_percent_of_frequency": 2.0, "cubic_forces_at_classical_thermal_displacements_percent_of_harmonic": 21, "four_phonon_percent_of_heat_carrying_phonons_scattering": 7, "tunnelling_percent_of_conductivity": 2}, "ground_state": {"method": "r²SCAN+rVV10", "program": "dft", "energy_above_hull_meV_per_atom": 64, "magnetic_order": "none"}, "notes_on_the_results": {"notes": ["The direction of the lowest principal value lies 10° from c.", "The conductivity would be 8% higher without four-phonon scattering, and 2% lower in the relaxation-time approximation.", "Our own correction for the longest sound waves, which phono3py's mesh samples poorly, gives 7% of the conductivity.", "By the fitted force constants, the lowest optical mode at Γ is 73 cm⁻¹, moving the atoms mostly along b, with 89% of its kinetic energy on Ba (51% on Ba2 and 38% on Ba1); and the lowest mode of the waves that double the cell, at the zone-boundary point q = (1, 0, 0), is 37 cm⁻¹, moving the atoms mostly along b, with 66% of its kinetic energy on Ba (33% on Ba2 and 32% on Ba1) and 26% on As. Under 40 cm⁻¹ the fit can be off by tens of cm⁻¹, and can hide a weak instability. A mode can be low because its atoms are heavy, so these shares needn't show which atom is held most loosely.", "A separate calculation of its harmonic spectrum, by frozen waves, found no imaginary mode at its own wavevectors.", "The remaining notes are on the crystal's structure and ground state.", "In r²SCAN+rVV10, a gap as narrow as this crystal's is often half the real one, or less."]}, "run_times": {"this_property": ["Drawing of randomly displaced supercells: 2 s on 4 vCPUs (AMD EPYC).", "r²SCAN+rVV10 single point, 254 runs: from 5 s (16 atoms, 36 k-points) to 51 s (32 atoms, 48 k-points) on 16 vCPUs, summing to 71 min.", "phono3py and FourPhonon, phonon Boltzmann transport with three-phonon scattering and randomly sampled four-phonon processes, after a fit of force constants to given forces (4 atoms, 3,570 three-phonon q-points): 6.2 min on 16 vCPUs (AMD EPYC).", "Together these used 21 vCPU-hours."]}}